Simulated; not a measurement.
{"fragment": "CH3C(O)CHCCH2", "formula": "C5H6O", "covered_by": "OH*, 4 in the cell, or 2.5 a nm²", "face": "IrSi(011)", "about": "Part of a network of reactions for the thermal atomic layer deposition of IrSi on itself. The slab was cut from the crystal at rev-vdW-DF2's lattice (a = 5.556, b = 3.295, c = 6.265 Å), and is 7.4 Å thick, with its lowest 50% of atoms held and Si outermost. In rev-vdW-DF2 it had the lowest surface energy, by only 1 to 3%, of 38 endings of 9 low-index faces that aren't polar, each in its smallest cell, at chemical potentials midway between those of the film's equilibria with its two neighbouring solids. In rev-vdW-DF2's tests of this slab with Cl, CO and an adatom, a finer k-mesh than the energies' moved an energy of adsorption by up to 0.03 eV (1.6%), and more held layers by 0.07 eV (4.1%), where the percentages are of those energies' mean size.", "method": "Plane-wave PAW DFT in our DFT code. rev-vdW-DF2 made the structures and vibrations, from starts that learned potentials proposed, and r²SCAN+rVV10, optB88-vdW and RPBE are single points on those structures. optB88-vdW is close kin to rev-vdW-DF2, so their agreement shows little. RPBE has no dispersion, so it binds large fragments too weakly, to the slab and to each other. A star marks what is adsorbed. Energies are electronic, with no zero-point energy unless they say so. PET-MAD ran with D3 dispersion. The slab is Ir48Si48, with its lowest 48 atoms held, in a cell of 1.57 nm² by 25 Å, with a dipole correction. Its k-mesh is 2×2 shifted for structures and 2×2 shifted for energies, which are extrapolated from a Gaussian smearing of 0.2 eV. Each energy had a search for lower electronic states. rev-vdW-DF2's also tested for a magnet, and the other methods have spin only where it found one. In a bond or a structure the slab's atoms are marked (s) and the layer's (l), and z is from the slab's highest atom under the layer alone. Atoms count as bonded within 1.22 times the sum of their covalent radii plus 0.1 Å, and hollows of different stacking aren't told apart. Wavenumbers are with the slab held still, so by the reduced mass the stretch of a bond to one of its atoms is too low, by up to about half where that atom is much the lighter. The layer is held still too, so the stretch of a heavy atom's bond to one of its light atoms can be several times too low. The layer's copies are spectators, and whatever the equation names is added to them. Every structure has that same count, which stay whole on the slab but are arranged anew, and its energy is taken against the layer alone, as its own search arranged it, which needn't be the lowest way. What is added can squeeze the spectators into the rest of a small cell, which can cost more than on a wide face at this coverage. Only a metal atom that is added, bare or in a complex, may bond to spectators, and not if one of its ligands is their like. Any other bond to one counts as another species, and so as another step. Whether such a layer would form, or last at a process's temperature, isn't tested here.", "the_layer_alone_in_rev-vdW-DF2": {"copies_by_their_bonds": {"O to 1 Si": 4}}, "known_errors": ["Against 9 binding energies of H, O and small molecules on Ru, Rh and Ir, derived from measurements, the mean absolute error was 0.33 eV (29% of the mean size) in rev-vdW-DF2, 0.49 (43%) in r²SCAN+rVV10, 0.33 (29%) in optB88-vdW and 0.29 (25%) in RPBE. In rev-vdW-DF2, all of them were too strong. RPBE's error is mostly that of NH₃ and two alkanes, which it binds too weakly or not at all. In rev-vdW-DF2, 7 differences between them of over 0.2 eV (0.61 on average) were 25% off, and 100% had the right sign. So rev-vdW-DF2 missed our pass mark (0.2 eV and 25%, with differences under 50% off and 85% right in sign). Trends between faces are barely tested. No measured case had a halogen, a precursor or a large ligand, or was on Mo or a compound.", "That check is of clean faces. Among spectators only two values were checked, water's binding among O on Ru and CO's barrier to burning among O on Rh (with 0.44 of a layer, against the measured 0.5), and the mean absolute error was 0.18 eV (20% of the mean size) in rev-vdW-DF2, 0.33 (37%) in r²SCAN+rVV10, 0.18 (21%) in optB88-vdW and 0.27 (30%) in RPBE. These are too few for a pass.", "A lower arrangement may exist. A fragment that is no step's reactant has seldom had such a start.", "Of 161 random states and tops on covered faces, a search twice as long from another seed found one lower by over 0.1 eV for 29 (18%), by 1.12 eV at most, and only a higher one for 25. It found one for 1 of the 2 that had none.", "In 14 random cases with no spin in the narrower cells, VASP's r²SCAN+rVV10 gave the saddles' heights over their two ends within 0.008 eV of this program's on average (1.0% of their mean size), and 0.04 eV at worst."], "search": "The learned potential PET-MAD relaxed 64 starts, and then 32 changes to the lowest. Some were set aside, as it broke up (1 start); it bonded to a spectator (1 start). Another learned potential relaxed the lowest again. DFT relaxed 5 of the proposed structures.", "reaction": "CH3C(O)CHCCH2(g) → CH3C(O)CHCCH2*", "its_energy_eV": {"covered": {"rev-vdW-DF2": -3.04, "r²SCAN+rVV10": -3.56, "optB88-vdW": -2.89, "RPBE": -1.32, "range": "2.24 eV, 83% of their mean size (0.67 eV without RPBE)", "signs": "agree"}, "clean": {"rev-vdW-DF2": -2.94, "r²SCAN+rVV10": -3.31, "optB88-vdW": -2.85, "RPBE": -1.54}}, "rise_from_the_clean_face_eV": {"rev-vdW-DF2": -0.1, "r²SCAN+rVV10": -0.25, "optB88-vdW": -0.04, "RPBE": 0.22, "range": "0.47 eV, 308% of their mean size (0.21 eV without RPBE)", "signs": "differ, but only by RPBE's"}, "in_rev-vdW-DF2": {"bonded": "C to 1 Ir (×2); C to 1 Ir and 1 Si; O to 1 Si", "bonded_on_the_clean_face": "C to 1 Si; C to 2 Ir; O to 1 Si", "bonds_to_the_slab_Å": {"C1–Ir(s)": [2.17], "C4–Si(s)": [1.88], "C4–Ir(s)": [2.4], "C5–Ir(s)": [2.38], "O12–Si(s)": [1.74]}, "own_bonds_Å": {"C1–C4": 1.47, "C4–C5": 1.45, "C5–C7": 1.41, "C7–C8": 1.48, "C7–O12": 1.33}, "bader_charge_e": -1.27, "bader_charges_e": {"C1": -0.11, "C4": -0.7, "C5": -0.09, "C7": 0.63, "C8": 0.01, "O12": -1.34}, "work_function_eV": {"the_layer_alone": 4.97, "with_it": 4.58}, "to_the_nearest_spectators_Å": ["H3–O(l) 2.07", "H6–O(l) 2.42", "O12–H(l) 3.47"], "structure_Å": "C1 0.00 0.00 1.22; H2 -0.90 0.55 1.53; H3 0.12 -0.91 1.80; C4 1.22 0.81 1.10; C5 1.07 2.22 1.43; H6 0.04 2.47 1.71; C7 1.96 3.23 1.84; C8 1.47 4.44 2.54; H9 0.42 4.36 2.85; H10 2.11 4.68 3.39; H11 1.57 5.30 1.83; O12 3.27 3.27 1.58; Ir(s) -0.06 -0.48 -0.90; Ir(s) 1.49 2.11 -0.90; Si(s) 2.48 -0.08 0.03; Si(s) 3.64 3.23 -0.12; O(l) -0.39 -2.91 1.66; O(l) -2.35 2.85 1.62; H(l) 6.03 5.29 2.14"}, "run_times": ["a search for a fragment's layers with the learned potential PET-MAD (152 atoms): 7,914 s on 16 vCPUs (AMD EPYC).", "anneals by molecular dynamics, and relaxations with a learned potential, and not DFT (104 atoms): 122 s on one shared H100.", "relaxations with a learned potential, and not DFT, 2 runs (104 to 116 atoms): 1 to 2 s each on one shared H100.", "rev-vdW-DF2 relaxation of a slab in our DFT code, 10 runs (104 to 116 atoms): 122 to 501 s each on 16 vCPUs (AMD EPYC, Intel Xeon).", "rev-vdW-DF2 single point on a slab in our DFT code, with a search for lower electronic states, 4 runs (104 to 116 atoms): 78 to 380 s each on 16 vCPUs (AMD EPYC, Intel Xeon).", "a search for a fragment's poses with the learned potential PET-MAD (108 atoms): 859 s on 16 vCPUs (AMD EPYC).", "a search for a fragment's poses among spectators with the learned potential PET-MAD (116 atoms): 594 s on 16 vCPUs (AMD EPYC).", "r²SCAN+rVV10 single point on a slab in our DFT code, with a search for lower electronic states, 2 runs (104 to 116 atoms): 168 to 421 s each on 16 vCPUs (AMD EPYC, Intel Xeon).", "optB88-vdW single point on a slab in our DFT code, with a search for lower electronic states, 2 runs (104 to 116 atoms): 58 to 95 s each on 16 vCPUs (AMD EPYC, Intel Xeon).", "RPBE single point on a slab in our DFT code, with a search for lower electronic states, 2 runs (104 to 116 atoms): 34 to 120 s each on 16 vCPUs (AMD EPYC, Intel Xeon).", "rev-vdW-DF2 force constants of an adsorbate by finite differences in our DFT code, 2 runs (116 atoms): 1,045 to 1,094 s each on 16 vCPUs (AMD EPYC, Intel Xeon)."]}